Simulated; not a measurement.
{"formula": "LaPd2BiAs", "space_group": "P4/nmm", "property": "relaxed structure and formation energy", "method": {"name": "r²SCAN", "program": "dft", "known_error": "On compounds other than oxides and halides in our tests, it missed measured formation enthalpies by 0.06 eV per atom and volumes by 1.6% on average. Its competing phases and elements may have used any of our builds. Put on one zero, their energies agreed within 0.13 meV per atom in nine of ten, but about one magnetic run in fifty ended in another state."}, "notes": ["A learned potential took the relaxation's first steps, and DFT finished it. No distortion of lower symmetry was looked for, except any that an order of spins or orbitals brings, so the crystal may be unstable against one.", "The values with spin–orbit coupling rest on a further run, with no atom moved. All the others leave it out. In our tests on four compounds of Pb, formation energies lay 0.12 eV per atom below measured enthalpies on average without the coupling, and 0.03 below with it.", "The hull is built from a list of measured and predicted phases of these elements, in the same method. Most of those were relaxed by a learned potential and then loosely by DFT, which in a few left the potential's cell as it was.", "In our tests the cohesive energies of 22 transition metals missed by 0.4 eV per atom on average, and a compound carries its elements' errors in proportion.", "Without spin–orbit coupling, which lowers free atoms of Tl, Pb, Bi and Po, the cohesive energy is too high.", "The states at the Fermi level are averaged over about 0.1 eV.", "A label such as Pd1 counts that element's sites, in the structure's order.", "Our list of phases has no other structure of this formula, so none was compared."], "structure": {"origin_choice": 2, "cell": {"a": 4.671, "c": 10.221}, "sites": [["La", "2c", 0.25, 0.25, 0.2694], ["Pd", "2a", 0.75, 0.25, 0], ["Pd", "2c", 0.25, 0.25, 0.5952], ["Bi", "2c", 0.25, 0.25, 0.8609], ["As", "2b", 0.75, 0.25, 0.5]], "relaxed_in": "r²SCAN", "before_relaxation": {"source": "a calculated one from the Open Quantum Materials Database", "space_group": "P4/nmm", "origin_choice": 2, "cell": {"a": 4.659, "c": 10.276}, "sites": [["La", "2c", 0.25, 0.25, 0.2682], ["Pd", "2a", 0.75, 0.25, 0], ["Pd", "2c", 0.25, 0.25, 0.5967], ["Bi", "2c", 0.25, 0.25, 0.8594], ["As", "2b", 0.75, 0.25, 0.5]]}}, "values": {"formation_energy_eV_per_atom": -0.861, "energy_above_hull_meV_per_atom": 97, "cohesive_energy_eV_per_atom": 4.32, "band_gap_eV": 0.0, "states_at_fermi_level_per_eV_per_atom": 0.33, "unenhanced_sommerfeld_coefficient_mJ_per_K2_per_mol_of_atoms": 0.78, "density_g_per_cm3": 9.47, "volume_Å3_per_atom": 22.3, "magnetic_order": "none", "formation_energy_with_spin_orbit_eV_per_atom": -0.835, "band_gap_with_spin_orbit_eV": 0.0, "states_at_fermi_level_with_spin_orbit_per_eV_per_atom": 0.33, "dimensions_of_bonding": 3, "is_polar": false, "nearest_neighbours_Å": {"Pd–As": 2.53, "Pd–Bi": 2.72, "La–As": 3.32}, "neighbours": {"La": "4 As at 3.32 Å, 9 Pd (1 at 3.33, 4 at 3.58 and 4 at 3.61 Å) and 4 Bi at 3.56 Å [1 more Bi at 4.17 Å]", "Pd1": "4 Bi at 2.73 Å, 4 Pd at 3.30 Å and 4 La at 3.61 Å", "Pd2": "4 As at 2.53 Å, 1 Bi at 2.72 Å and 5 La (1 at 3.33 and 4 at 3.58 Å)", "Bi": "5 Pd (1 at 2.72 and 4 at 2.73 Å) and 4 La at 3.56 Å [1 more La at 4.17 Å]", "As": "4 Pd at 2.53 Å and 4 La at 3.32 Å [distorted AsPd₄La₄ triangular dodecahedron]"}, "lowest_mixture_of_other_formulas": [{"formula": "LaPdAs", "space_group": "P6_3/mmc", "share_of_atoms": 0.6, "formation_energy_eV_per_atom": -1.398, "structure_is_from": "the Materials Project"}, {"formula": "PdBi", "space_group": "P6_3/mmc", "share_of_atoms": 0.4, "formation_energy_eV_per_atom": -0.298, "structure_is_from": "the Materials Project"}], "energy_above_that_mixture_meV_per_atom": 97}, "notes_on_the_results": {"notes": ["Through its 4 As, La shares a face with 1 Pd, edges with 4 La and 4 Pd, and corners with 4 La (La–As–La 89°) and 4 Pd. Through its 4 As, Pd2 shares a face with 1 La, edges with 4 La and 4 Pd, and corners with 4 La and 4 Pd (Pd–As–Pd 135°). That count leaves out Bi.", "The formation energy is relative to double hcp La, fcc Pd (ferromagnetic in r²SCAN, unlike the real metal; the moments lower that metal by about 10 meV per Pd atom), rhombohedral Bi and black As (not its usual form).", "No lower state came from starting with parallel spins."]}, "run_times": {"relaxation_and_ground_state": ["The learned potential PET-MAD, first guess at the structure, which DFT may not use (10 atoms): 12 s on 4 vCPUs (Intel Xeon).", "r²SCAN single point, 5 runs (10 atoms): from 9 s (75 k-points, spin-polarised) to 23 s (384 k-points) on 4 vCPUs, summing to 77 s.", "r²SCAN relaxation, 2 runs (10 atoms): 9 s (192 k-points, 6 steps) and 9 s (384 k-points, 4 steps) on 16 vCPUs (Intel Xeon).", "r²SCAN single point with band energies (10 atoms, 196 k-points, bands at 121 k-points): 13 s on 16 vCPUs (Intel Xeon).", "r²SCAN single point with density of states (10 atoms, 72 k-points, 576-point k-mesh for the density of states): 11 s on 4 vCPUs (AMD EPYC).", "r²SCAN+SOC single point with density of states (10 atoms, 72 k-points, 576-point k-mesh for the density of states): 18 s on 16 vCPUs (Intel Xeon).", "Together these used 20 vCPU-minutes."]}}